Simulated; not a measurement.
{"formula": "Rb5Li6B11O22", "space_group": "C2", "property": "the gap and the moments in HISS, a hybrid with two range separations", "method": {"name": "a middle-range hybrid, starting from the crystal as relaxed in r²SCAN", "program": "dft", "run_in": "HISS", "in_general": "HISS has exact exchange only at middle range (Lucero et al., 2012). Spin–orbit coupling and zero-point motion are left out. Allowing for those, in our tests it usually beat HSE06 in main-group semiconductors above 1.5 eV (tetrahedral ones mostly within 0.3), copper and silver halides, and wide-gap ionic crystals, though there it stays too narrow. Narrower gaps were too wide, and transition-metal oxides' by up to 3 eV. The DFT code gives the levels and the moments, and our own scripts find the band edges among them.", "caveats": ["The authors of HISS fitted its three parameters partly to the band gaps of a small set of solids, and this crystal may have been among them."]}, "notes": ["The DFT code calculated the crystal as relaxed in r²SCAN, with no atom moved, in HISS, which has exact exchange only at middle range, on PBE: at most 36%, where two electrons are 0.8 Å apart, and none where they meet or are far apart."], "values": {"band_gap_by_HISS_in_eV": 6.96, "excess_of_the_least_direct_gap_over_the_band_gap_by_HISS_in_eV": 0.16}, "structure": {"cell": {"a": 11.636, "b": 7.111, "c": 13.756, "beta": 106.98}, "sites": [["Rb", "2a", 0, 0, 0], ["Rb", "4c", 0.1795, 0.145, 0.7873], ["Rb", "4c", 0.2019, 0.3383, 0.4112], ["Li", "4c", 0.0805, 0.5249, 0.5946], ["Li", "4c", 0.2084, 0.3115, 0.046], ["Li", "4c", 0.2254, 0.6758, 0.7678], ["B", "2b", 0, 0.1488, 0.5], ["B", "4c", 0.0053, 0.8547, 0.4093], ["B", "4c", 0.0127, 0.7161, 0.7654], ["B", "4c", 0.0485, 0.4173, 0.164], ["B", "4c", 0.1457, 0.5602, 0.9257], ["B", "4c", 0.1572, 0.9091, 0.3162], ["O", "2b", 0, 0.3376, 0.5], ["O", "2b", 0, 0.7477, 0.5], ["O", "4c", 0.0462, 0.0453, 0.5892], ["O", "4c", 0.0517, 0.5333, 0.2454], ["O", "4c", 0.0629, 0.4119, 0.9144], ["O", "4c", 0.0633, 0.75, 0.6813], ["O", "4c", 0.07, 0.8637, 0.2253], ["O", "4c", 0.1181, 0.7105, 0.8587], ["O", "4c", 0.1305, 0.8771, 0.4067], ["O", "4c", 0.1408, 0.3125, 0.1587], ["O", "4c", 0.2362, 0.4805, 0.6831], ["O", "4c", 0.2504, 0.0558, 0.0012]], "relaxed_in": "r²SCAN", "starting_structure": "a measured one from the Crystallography Open Database"}, "notes_on_the_results": {"notes": ["Band gap (HISS): 6.96 eV, indirect, from a point near k = (0, 0.67, 0) to Γ. The least direct gap is 7.11 eV, at Γ. r²SCAN's own gap is 4.99 eV, and its least direct gap is 5.13 eV. Here k is in the reciprocal axes of the conventional cell."]}, "run_times": {"this_calculation": ["HISS single point with band energies (44 atoms, 15 k-points, bands at 6 k-points): 4.5 min on 16 vCPUs (AMD EPYC)."]}}